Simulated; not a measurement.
{"formula": "PbTe", "space_group": "Fm-3m", "property": "sound speeds, the Debye temperature, and rough estimates of the thermal conductivity", "method": {"name": "Christoffel's equation for sound, starting from the crystal as relaxed in vdW-DF3-opt2", "program": "VASP 6.6.1", "run_in": "vdW-DF3-opt2", "by_quantity": ["Debye temperature, longitudinal speed of sound, transverse speed of sound: vdW-DF3-opt2, from the elastic constants"], "in_general": "The elastic constants, from strained cells in the ground state's own method, give the speeds and the Debye temperature. Cahill's model gives the conductivity of a glass, and Slack's formula a rough one for the crystal, with no scattering calculated and the anharmonicity guessed from Poisson's ratio. In our test on 51 measured crystals, with r²SCAN's elastic constants, Slack's was typically off by a factor of 2.6, either way. The ground state's own program gives the stresses. Our own scripts fit the elastic constants to them, and apply the published formulas."}, "values": {"longitudinal_sound_speed_of_a_polycrystal_in_km/s": 3.09, "shear_sound_speed_of_a_polycrystal_in_km/s": 1.79, "Debye_mean_of_the_sound_speeds_in_km/s": 1.87, "highest_sound_speed_in_any_direction_in_km/s": 3.86, "lowest_sound_speed_in_any_direction_in_km/s": 1.32, "acoustic_impedance_of_a_polycrystal_in_MRayl": 25.0, "Debye_temperature_from_the_elastic_constants_in_K": 172, "least_lattice_thermal_conductivity_at_300_K_by_Cahill's_model_in_W/(m_K)": 0.34, "lattice_thermal_conductivity_at_300_K_by_Slack's_formula_in_W/(m_K)": 8.4}, "structure": {"cell": {"a": 6.504}, "sites": [["Pb", "4a", 0, 0, 0], ["Te", "4b", 0.5, 0.5, 0.5]], "relaxed_in": "vdW-DF3-opt2", "starting_structure": "a measured one from the Crystallography Open Database"}, "notes_on_the_results": {"notes": ["Sound, from the elastic constants by VASP's vdW-DF3-opt2: in a polycrystal 3.09 km/s lengthwise and 1.79 in shear, from a bulk modulus of 42.6 GPa, a shear modulus of 25.9 GPa and a density of 8.08 g/cm³. Its acoustic impedance is 25.0 MRayl.", "The three waves' speeds in km/s are 3.86, 1.32 and 1.32 along a. Over all directions they range from 1.32 to 3.86.", "Debye temperature: 172 K, from a mean speed of 1.87 km/s, which is over the single crystal's directions and weights the slowest waves most.", "Cahill's model gives 0.34 W/(m K) at 300 K for the conductivity that its lattice would have as a glass, which is roughly the least that it could have.", "Slack's formula gives 8.4 W/(m K) at 300 K, for 2 atoms in the primitive cell and a Grüneisen parameter of 1.49, which is only guessed from Poisson's ratio, 0.25. No scattering of phonons was calculated."]}, "run_times": {"this_calculation": ["The learned potential PET-OMat, finite-difference Hessian to precondition DFT's relaxation, 2 runs (2 atoms): 1 s each on 4 vCPUs (AMD EPYC).", "VASP, vdW-DF3-opt2 relaxation in a fixed cell for the elastic constants, 2 runs (2 atoms, 7×7×7 k-mesh, 1 step): 18 to 31 s each on 16 vCPUs.", "Together these used 13 vCPU-minutes."]}}